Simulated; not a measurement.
{"formula": "Sr2Pd5Sn3", "space_group": "Ibam", "property": "orbital make-up of the electronic states", "method": {"name": "r²SCAN, with Löwdin's projections of the states", "program": "our DFT code", "known_error": "In our tests on 61 crystals, our DFT code and VASP agreed within 0.05 eV on a centre and 1 point on a share nine times in ten, but another choice of orbitals often changes a share by 10 to 60% of itself, and typically moves a centre by 0.1 eV, or by 0.3 for an early metal's d and 0.7 for a metal's p."}, "notes": ["Our DFT code projects the states on free atoms' orbitals, made orthogonal by Löwdin's method, and our own script averages over energy, so counts and shares are approximate.", "A shell's centre is the mean energy of the middle 80% of its filled states, over all its element's atoms, and its marks are the means around their 10% and 90% points. Its count includes its share of the bonds, so a formally empty shell has one too.", "Energies are from the Fermi level, and states are counted down to −12 eV, or −17 for Sn 5s and Sn 5p. A shell may have gaps between its marks, so its centre is a mean and needn't be a level. Weight in a distant band can pull a mark far out, and the centre too.", "Densities of states are of both spins, and are converged to about 5%, except beside narrow peaks and in dips. Those at the Fermi level are averaged over about 0.1 eV, so beside a steep edge they take in its tail.", "The rest of the states lies in shells that aren't named, such as most elements' outer s, or in no orbital, as between the atoms. Most metals' empty p shells aren't projected on, so their neighbours' counts and shares take in part of that weight.", "The empty d shell of Sr is projected on for the shares, and not for the counts.", "The d shell of Sr is wide enough to take in part of the neighbours' states, so its weight at the Fermi level can be too high.", "These states are calculated without spin–orbit coupling, which would split Sn 5p."], "values": {"filled_shells": {"Pd 4d": {"electrons_per_atom": 9.5, "centre_eV": -2.92, "lower_mark_eV": -4.2, "upper_mark_eV": -1.5}, "Sn 5s": {"electrons_per_atom": 1.5, "centre_eV": -7.65, "lower_mark_eV": -9.1, "upper_mark_eV": -2.1}, "Sn 5p": {"electrons_per_atom": 2.9, "centre_eV": -2.9, "lower_mark_eV": -4.8, "upper_mark_eV": -0.4}}, "states_at_the_fermi_level_per_eV_per_atom": 0.39, "mean_states_per_eV_per_atom_in_ranges_from_the_fermi_level": {"−1.5 to 0 eV": 0.52, "−0.3 to 0 eV": 0.46, "0 to 0.3 eV": 0.35, "0 to 1.5 eV": 0.42}, "shares_at_the_fermi_level_percent": {"Sn 5p": 41, "Pd 4d": 27, "Sr 4d": 17, "Sn 5s": 3, "the rest": 12}, "states_at_the_fermi_level_per_eV_per_atom_of_its_element": {"Sr 4d": 0.33, "Pd 4d": 0.21, "Sn 5s": 0.042, "Sn 5p": 0.54}}, "structure": {"cell": {"a": 11.005, "b": 12.672, "c": 6.411}, "sites": [["Sr", "8j", 0.2322, 0.1305, 0], ["Pd", "4a", 0, 0, 0.25], ["Pd", "8g", 0, 0.2821, 0.25], ["Pd", "8j", 0.1632, 0.3958, 0], ["Sn", "4b", 0.5, 0, 0.25], ["Sn", "8j", 0.1016, 0.8588, 0]], "relaxed_in": "r²SCAN", "starting_structure": "a calculated one from the Alexandria database"}, "ground_state": {"method": "r²SCAN", "program": "our DFT code", "energy_above_hull_meV_per_atom": 28, "magnetic_order": "none"}, "notes_on_the_results": {"notes": ["Within 1.5 eV of the Fermi level the density of states, per eV and atom and averaged over about 0.1 eV, is highest (0.82) at the lower end of that range. Within 1.5 eV of the Fermi level it is lowest (0.34) at +0.20 eV."]}, "run_times": {"this_property": ["Our DFT code, r²SCAN single point with density of states, 2 runs (20 atoms, 6×6×6 k-mesh, 12×12×12 k-mesh for the density of states): 3.8 to 5.5 min each on 16 vCPUs (Intel Xeon).", "Of these, the runs added for the analysis of the shells (methods run: r²SCAN) used 88 vCPU-minutes.", "Of these, the runs added for the analysis of the Fermi level (methods run: r²SCAN) used 60 vCPU-minutes.", "A calculation may also rest on runs that weren't added for it."]}}